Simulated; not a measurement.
{"formula": "TmFe2O4", "space_group": "C2/m", "property": "altermagnetism and spin splitting", "method": {"name": "r²SCAN+U (U = 2.5 eV on Fe)", "program": "our DFT code", "known_error": "Its classing of a given order agreed with a second analysis for all 137 antiferromagnets in our tests, so it is as sure as the calculated order and structure."}, "notes": ["These values belong to the calculated collinear order, which may well not be the real one, and another order would have others.", "In the calculated order, spins are parallel out to 3.08 Å, and opposed in all of the Fe–Fe pairs at 3.11 Å and in 2/3 at 3.46 Å. The real crystal's pattern can be another.", "The class leaves out the moments of the 4f electrons that are held in the core, and so holds only while those have no order of their own.", "The remaining notes are on the crystal's structure and ground state.", "Tm is calculated as trivalent, with its 4f electrons held in the core, so their moment and levels are left out. Its PAW file is pslibrary's, regenerated with an added f projector that was set by agreement with VASP.", "r²SCAN+U can choose the wrong magnetic order, or give one to a crystal that really has none.", "With a U, an order of the d orbitals can distort a crystal far more than it really does."], "caution": "The crystal's structure or ground state is in some doubt; see the notes after the results.", "values": {"is_altermagnet_without_4f_moments": false, "largest_spin_moment_within_a_sphere_without_4f_moments_μB": 3.63}, "structure": {"cell": {"a": 5.997, "b": 3.463, "c": 8.525, "beta": 103.19}, "sites": [["Tm", "2a", 0, 0, 0], ["Fe", "4i", 0.2152, 0, 0.6416], ["O", "4i", 0.129, 0, 0.3843], ["O", "4i", 0.2938, 0, 0.8776]], "relaxed_in": "r²SCAN+U (U = 2.5 eV on Fe)", "starting_structure": "a calculated one from the Materials Project"}, "ground_state": {"method": "r²SCAN+U", "program": "our DFT code", "energy_above_hull_meV_per_atom": 56, "magnetic_order_without_4f_moments": "antiferromagnetic"}, "notes_on_the_results": {"notes": ["It isn't an altermagnet, since a translation takes one spin's atoms to the other's, which makes the two spins' bands the same at every k-point. None of the orders that were searched is one.", "The remaining notes are on the crystal's structure and ground state.", "The crystal's structure is within 0.1 Å of space group R-3m.", "The crystal's relaxation began in space group R-3m with 7 atoms in the primitive cell, and didn't keep that symmetry.", "Another structure of this formula, one built by analogy with a form of YFe₂O₄, in space group C2/m, lies 30 meV per atom below the crystal.", "The lowest calculated mixture of competing phases rests on the fitted energy of Fe, with which that metal's compounds are usually off by 0.1 eV for each of its atoms, and seldom by over 0.3. Alloys and other metal-rich compounds of Fe are left out in r²SCAN+U, and one of them might lower the mixture.", "The crystal comes out as a metal with its U, which suits insulators: a U favours moments, and an order of charges or orbitals that would open a gap can be missed."]}}